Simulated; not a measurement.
{"formula": "Cs2CeThSe4", "space_group": "P2/m", "property": "altermagnetism and spin splitting", "method": {"name": "r²SCAN+rVV10", "program": "dft", "known_error": "Its classing of a given order agreed with a second analysis for all 137 antiferromagnets in our tests, so it is as sure as the calculated order and structure."}, "notes": ["These values belong to the calculated collinear order, which may well not be the real one, and another order would have others.", "The values leave out spin–orbit coupling.", "The remaining notes are on the crystal's structure and ground state.", "r²SCAN leaves the 4f electron of trivalent Ce at the Fermi level, which can make an insulator a metal. A partly filled 4f shell has several states in r²SCAN, and a calculation can end in one that is up to 0.1 eV per atom above the lowest.", "r²SCAN+rVV10 can give a metal moments that are too large, or that the real one lacks, and can choose the wrong order."], "caution": "The crystal's structure or ground state is in some doubt; see the notes after the results.", "structure": {"cell": {"a": 7.525, "b": 4.338, "c": 8.731, "beta": 106.65}, "sites": [["Cs", "1a", 0, 0, 0], ["Cs", "1e", 0.5, 0.5, 0], ["Ce", "1f", 0, 0.5, 0.5], ["Th", "1g", 0.5, 0, 0.5], ["Se", "2m", 0.2392, 0, 0.6944], ["Se", "2n", 0.2744, 0.5, 0.3055]], "relaxed_in": "r²SCAN+rVV10", "starting_structure": "a calculated one from the Alexandria database"}, "values": {"is_altermagnet": false, "largest_spin_moment_within_a_sphere_μB": 1.11}, "ground_state": {"method": "r²SCAN+rVV10", "program": "dft", "energy_above_hull_meV_per_atom": 16, "magnetic_order": "antiferromagnetic", "kind_of_order_is_decided_in_this_method": false}, "notes_on_the_results": {"notes": ["In the calculated order, spins are parallel out to 8.68 Å, and opposed in all of the Ce–Ce pairs at 8.73 Å and in all at 9.75 Å. The real crystal's pattern can be another.", "It isn't an altermagnet, since a translation takes one spin's atoms to the other's, which makes the two spins' bands the same at every k-point. None of the orders that were searched is one.", "The remaining notes are on the crystal's structure and ground state.", "The magnetic order is undecided, since the lowest states are too close to rank with confidence."]}}